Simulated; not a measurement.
{"formula": "V2CoGe", "space_group": "P2_1/m", "property": "magnetic ground state among collinear orders", "method": {"name": "r²SCAN", "program": "dft", "known_error": "On metals of V to Ni other than oxides and halides in our tests, it told rightly whether a magnet has a net moment or is an antiferromagnet in 82 of 96, made strong magnets' net moments 14% too large on average, and gave moments to 13 of 22 that have no magnetic order. Its competing phases and elements may have used any of our builds. Put on one zero, their energies agreed within 0.13 meV per atom in nine of ten, but about one magnetic run in fifty ended in another state."}, "notes": ["The moments are spins alone, and a site's is that within a sphere whose radius is about 0.4 of its atom's shortest bond.", "A label such as V2 counts that element's sites, in the structure's order.", "r²SCAN puts the magnetic metals Cr, Fe and Co too low in energy beside many of their compounds, so one that has been made can seem unstable, most of all where that element is among its competing phases.", "Plain r²SCAN's moments in the antiferromagnetic metals that we tested were about right where the measured ones are large, but 1 to 2 μB too high where those are about 2 μB or less. Plain r²SCAN also gives moments, small or large, to many metals that have no magnetic order."], "caution": "Some of these results are doubtful; see the notes after them.", "structure": {"cell": {"a": 5.217, "b": 4.199, "c": 5.139, "beta": 115.42}, "sites": [["V", "2e", 0.1293, 0.25, 0.358], ["V", "2e", 0.6332, 0.25, 0.3451], ["Co", "2e", 0.164, 0.25, 0.8384], ["Ge", "2e", 0.6784, 0.25, 0.8551]], "relaxed_in": "r²SCAN", "starting_structure": "a calculated one from the Alexandria database"}, "values": {"magnetic_order": "antiferromagnetic", "kind_of_order_is_decided_in_this_method": true, "net_moment_μB_per_formula_unit": 0.0, "site_moments_μB": {"V2": [0.87, -0.87], "Co": [1.43, -1.43]}, "list_of_orders": [{"order": "the ground state's order (spins opposed in none of the Co–V2 pairs at 2.71 Å, none at 2.83 Å, all of the V2–V2 pairs at 3.29 Å and all of the Co–Co pairs at 3.54 Å)", "energy_meV_per_magnetic_atom": -34}, {"order": "spins opposed in 1/3 of the Co–V2 pairs at 2.71 Å, none at 2.83 Å, all of the V2–V2 pairs at 3.29 Å and none of the Co–Co pairs at 3.54 Å (0.6 μB on V)", "energy_meV_per_magnetic_atom": -2.8}, {"order": "parallel spins on V2 and Co with V1 opposed", "energy_meV_per_magnetic_atom": 0}]}, "ground_state": {"method": "r²SCAN", "program": "dft", "energy_above_hull_meV_per_atom": 58}, "notes_on_the_results": {"notes": ["By their coarse meshes of k-points, the list's energies can be several meV off.", "Spins are parallel out to 2.84 Å, and opposed in all of the V2–V2 pairs at 3.28 Å and in all of the Co–Co pairs at 3.54 Å. The spins form (1 0 −1) layers 1.7 to 2.7 Å apart, two up and two down.", "This is the lowest state found from 43 collinear starts. The list's distances and energies, per magnetic atom, are from rougher runs with fewer k-points, on the structure relaxed from parallel spins. With the two compared states relaxed and with the full k-points, this state lies 36 meV per magnetic atom below the state whose large V and Co spins are parallel. The list leaves out further states, from +4.4 up. The atoms that count as magnetic here are half of the V and all of the Co."]}}